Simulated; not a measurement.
{"formula": "LaAlO3", "space_group": "R-3c", "property": "a dopant's or impurity's charge states, levels and formation energy", "of": {"defect": "Sb on La's site"}, "series": ["Guests on La's site in LaAlO3 (R-3c)", "Sb on La's site in different crystals"], "results": {"r²SCAN": {"method": {"name": "r²SCAN supercell at one k-point, searched from several starting structures in PBEsol, corrected for its size, and set against HSE06's band edges, with the energies of the states that are stable or nearly so from a larger supercell of 200 atoms", "program": "VASP 6.6.1 for the supercells and the alignment of the band edges, and our DFT code for the host's permittivities, gap in HSE06 and competing phases, with our own scripts for the search, the relaxations and the size correction", "known_error": "As it's run here, against 16 measured levels of s and p elements on a site (12 in Si or Ge), this method was 0.09 eV off on average, or 7% of the gap (34% at worst), where guessing mid-gap is 31% off. That passed our mark. It gave no value for 2 more. The tests of the method as it's run here weren't blind: the calculation, and our rules for which values count, were refined after results on those cases had been seen, though nothing was fitted to them. Formation energies were checked only for 8 interstitial 3d metals in Si, and were 0.43 eV (16%) from measured ones on average, and mostly too low.", "formation_energies": "They are VASP's, all raised by 0.01 eV, which is our DFT code's difference from it on single points at a charge of 0, each with its own elements. That is because VASP's PAW files here are lighter."}, "values": {"host_band_gap_in_HSE06_eV": 5.32, "stable_charges": [2, 0], "further_charges_may_be_stable": true, "transition_levels": [{"charges": "+2/0", "above_valence_band_eV": 1.39, "below_conduction_band_eV": 3.93}], "formation_energy_with_fermi_level_at_valence_band_top_eV": {"+2": -1.4, "+1": 0.19, "0": 1.38}, "formation_energy_with_fermi_level_in_mid_gap_eV": 1.38, "growth_for_these_energies": {"favours_the_defect": "most", "chemical_potentials_from_elements_at_0_K_eV": {"Sb": 0.0, "La": -6.18}, "in_equilibrium_with": ["solid AlSbO₃ from Alexandria"]}}, "bader_charges": {"method": "Bader's partition of r²SCAN's density in our DFT code, on VASP's structures and spins, in units of e. They are usually much smaller than formal charges.", "by_the_cell's_charge": {"+2": {"guest": 2.84, "atom_that_it_replaces": 2.15, "nearest_neighbours": [{"element": "O", "count": 6, "mean_charge": -1.45, "in_the_perfect_crystal": -1.58}]}, "0": {"guest": 1.95, "atom_that_it_replaces": 2.15, "nearest_neighbours": [{"element": "O", "count": 5, "mean_charge": -1.55, "in_the_perfect_crystal": -1.58}]}}}, "second_code": {"method": "Our DFT code repeated the stable states in r²SCAN as single points on VASP's structures and spins, with its own PAW files and its own energies of the elements. It then searched each for a lower electronic state, with the spin free and the atoms held. The structures, the band edges, any change in a larger supercell and any hydrogen-like estimate are taken from the first calculation, so those aren't checked.", "levels_above_valence_band": {"(+2/0)": {"VASP_eV": 1.39, "dft_eV": 1.41, "difference_as_percent_of_the_gap": 0.4}}, "formation_energy_from_the_elements_in_mid_gap": {"VASP_eV": 7.55, "dft_eV": 7.56, "difference_as_percent": 0.1}, "search_by_charge": {"+2": "It found no state more than 0.05 eV lower.", "0": "It found no state more than 0.05 eV lower."}}, "g0w0": {"method": "Our DFT code ran G₀W₀ from r²SCAN, without spin–orbit coupling, on the host's own cell, with a k-mesh of 3×3×3, and on the defect's closed shells, with the supercell's 80 sites and one k-point. A closed shell's quasiparticle gives the level with the atoms held, and our own code corrects that for the cell's size, taking its charge as a point. VASP's energy of the relaxation that follows is added where an electron leaves, and subtracted where one arrives. A level that takes several electrons at once is the mean of its steps. These levels weren't converged in the cell's size or checked against measurements, and a d or f level can depend strongly on the functional from which G₀W₀ starts.", "host's_gap_eV": 5.89, "levels": {"(+2/0)": {"r²SCAN's_level_as_percent_of_HSE06's_gap": 26, "G₀W₀'s_level_above_its_valence_band_eV": 1.34, "as_percent_of_its_gap": 23, "steps": [{"from_charge": 2, "to_charge": 1, "G₀W₀'s_level_with_the_atoms_held_eV": 3.41, "r²SCAN's_relaxation_energy_eV": 1.74, "change_in_a_larger_supercell_eV": 0.06}, {"from_charge": 0, "to_charge": 1, "G₀W₀'s_level_with_the_atoms_held_eV": 0.17, "r²SCAN's_relaxation_energy_eV": 0.72, "change_in_a_larger_supercell_eV": 0.06}]}}}}, "HSE06": {"method": {"name": "HSE06 supercell at one k-point, with the atoms relaxed from where r²SCAN left them after a search in PBEsol, and corrected for its size, with r²SCAN's changes of energy in a larger supercell of 200 atoms", "program": "Our DFT code, after the semilocal runs in VASP 6.6.1, with our own scripts for the search, the relaxations and the size correction", "known_error": "As it's run here, against 18 measured levels of s and p elements on a site (13 in Si or Ge), this method was 0.08 eV off on average, or 9% of the gap (36% at worst), and mostly too high, where guessing mid-gap is 32% off. That passed our mark. The tests of the method as it's run here weren't blind: the calculation, and our rules for which values count, were refined after results on those cases had been seen, though nothing was fitted to them."}, "values": {"host_band_gap_eV": 5.48, "stable_charges": [2, 0], "further_charges_may_be_stable": true, "transition_levels": [{"charges": "+2/0", "above_valence_band_eV": 1.47, "below_conduction_band_eV": 4.01}]}}, "DD-RSH-CAM": {"method": {"name": "DD-RSH-CAM supercell at one k-point, with the atoms relaxed from where r²SCAN left them after a search in PBEsol, and corrected for its size, with r²SCAN's changes of energy in a larger supercell of 200 atoms", "program": "Our DFT code, after the semilocal runs in VASP 6.6.1, with our own scripts for the search, the relaxations and the size correction", "known_error": "As it's run here, against 16 measured levels of s and p elements on a site (13 in Si or Ge), this method was 0.10 eV off on average, or 10% of the gap (42% at worst), and mostly too high, where guessing mid-gap is 31% off. That passed our mark. It gave no value for 2 more. The tests of the method as it's run here weren't blind: the calculation, and our rules for which values count, were refined after results on those cases had been seen, though nothing was fitted to them."}, "values": {"host_band_gap_eV": 6.42, "stable_charges": [2, 0], "further_charges_may_be_stable": true, "transition_levels": [{"charges": "+2/0", "above_valence_band_eV": 2.21, "below_conduction_band_eV": 4.21}]}}}, "formation_energy_from_the_elements_in_mid_gap": {"about": "The guest comes from its element at 0 K, and any atom that it replaces returns to its own, so no compound limits their chemical potentials. The Fermi level is in the middle of HSE06's gap, and each method has its own lowest charge there. The elements have r²SCAN's structures and magnetic orders in each method, but for weak moments and moves worth under 0.05 eV, and any change that r²SCAN found in a larger supercell is added in each. Unless it's noted otherwise, the r²SCAN and rev-vdW-DF2 values are VASP's, shifted by our DFT code's difference from it on single points in r²SCAN. The HSE06 value comes from the same code and supercells as its levels, with no dispersion forces. The rev-vdW-DF2 value comes from single points in VASP on r²SCAN's structures and spins, at each charge within 0.5 eV of the lowest in r²SCAN. HSE06's and rev-vdW-DF2's formation energies haven't been checked against measurements. HSE06's value rests on elemental La, and a hybrid is poorly suited to a metal with partly filled d bands.", "r²SCAN": {"program": "VASP, shifted towards our DFT code", "charge": 0, "energy_eV": 7.56}, "HSE06": {"program": "our DFT code", "charge": 0, "energy_eV": 7.47, "by_charge_with_fermi_level_at_valence_band_top_eV": {"+2": 4.53, "0": 7.47}}, "rev-vdW-DF2": {"program": "VASP, shifted towards our DFT code", "charge": 0, "energy_eV": 7.04}, "agreement": {"on_the_sign": "they agree", "spread_eV": 0.52, "spread_as_percent_of_the_mean_size": 7}}, "explaining_quantities": {"about": "These are for the first supercell, and the charges that came out stable, except those whose energy is only an estimate. Each functional relaxes from the last one's structure, and stops once it's predicted to gain under 8 meV more (16 in r²SCAN, after its first step), so distances may be a few hundredths of an Å off its own minimum, or still the last one's. One k-point can split bonds that should be equal, by as much as 6% for a soft centre in a narrow gap, and so a splitting of that size doesn't show a real distortion. A guest's move off its site may be false too. Orbitals are Kohn–Sham ones at the supercell's one k-point, which misses the band edges, and count from that functional's own valence-band top with no correction for the cell's charge, so they aren't transition levels. The nearest atoms needn't all be bonded.", "host_band_edges_on_r²SCAN's_structure_with_the_mean_potentials_aligned": {"r²SCAN": {"valence_band_top_eV": 0.0, "conduction_band_bottom_eV": 4.39}, "HSE06": {"valence_band_top_eV": -0.78, "conduction_band_bottom_eV": 4.54}}, "host_static_permittivity_in_r²SCAN_principal_values": [26.1, 26.1, 29.2], "r²SCAN": {"moments_and_shares": "within VASP's atomic spheres", "nearest_atoms_of_the_replaced_atom_Å": {"O": [2.52, 2.52, 2.52, 2.68, 2.68, 2.68, 2.68, 2.68, 2.68, 2.84, 2.85, 2.85]}, "by_charge": {"+2": {"nearest_atoms_Å": {"O": [2.07, 2.07, 2.08, 2.09, 2.09, 2.09, 3.04, 3.05, 3.05], "Al": [2.82, 3.14, 3.14]}, "guest_off_its_site_Å": 0.63, "largest_move_of_a_host_atom_Å": 0.54, "the_cell's_moment_μB": 0, "highest_filled_orbital": {"eV": -0.13, "percent_on_the_guest": 0}, "lowest_empty_orbital": {"eV": 1.97, "percent_on_the_guest": 34}}, "0": {"nearest_atoms_Å": {"O": [2.22, 2.23, 2.26, 2.27, 2.27, 2.89, 2.9, 3.11, 3.12, 3.14], "Al": [2.93, 2.94]}, "guest_off_its_site_Å": 0.51, "largest_move_of_a_host_atom_Å": 0.22, "the_cell's_moment_μB": 0, "highest_filled_orbital": {"eV": 0.14, "percent_on_the_guest": 23}, "lowest_empty_orbital": {"eV": 4.74, "percent_on_the_guest": 3}}}}, "HSE06": {"moments_and_shares": "Hirshfeld's and Voronoi's, in our DFT code", "nearest_atoms_of_the_replaced_atom_Å": {"O": [2.49, 2.49, 2.5, 2.68, 2.68, 2.69, 2.69, 2.69, 2.69, 2.86, 2.88, 2.88]}, "by_charge": {"+2": {"nearest_atoms_Å": {"O": [2.04, 2.04, 2.04, 2.07, 2.08, 2.08, 3.07, 3.07, 3.07], "Al": [2.81, 3.14, 3.14]}, "guest_off_its_site_Å": 0.65, "largest_move_of_a_host_atom_Å": 0.56, "the_cell's_moment_μB": 0, "highest_filled_orbital": {"eV": -0.12, "percent_on_the_guest": 0}, "lowest_empty_orbital": {"eV": 3.64, "percent_on_the_guest": 32}}, "0": {"nearest_atoms_Å": {"O": [2.2, 2.2, 2.23, 2.25, 2.27, 2.9, 2.91, 3.11, 3.15, 3.15], "Al": [2.92, 2.94]}, "guest_off_its_site_Å": 0.53, "largest_move_of_a_host_atom_Å": 0.23, "the_cell's_moment_μB": 0, "highest_filled_orbital": {"eV": 0.42, "percent_on_the_guest": 28}, "lowest_empty_orbital": {"eV": 5.88, "percent_on_the_guest": 2}}}}, "DD-RSH-CAM": {"moments_and_shares": "Hirshfeld's and Voronoi's, in our DFT code", "nearest_atoms_of_the_replaced_atom_Å": {"O": [2.5, 2.51, 2.51, 2.68, 2.68, 2.68, 2.69, 2.69, 2.69, 2.86, 2.86, 2.87]}, "by_charge": {"+2": {"nearest_atoms_Å": {"O": [2.02, 2.02, 2.02, 2.06, 2.06, 2.06, 3.07, 3.08, 3.08], "Al": [2.79, 3.14, 3.14]}, "guest_off_its_site_Å": 0.67, "largest_move_of_a_host_atom_Å": 0.6, "the_cell's_moment_μB": 0, "highest_filled_orbital": {"eV": -0.14, "percent_on_the_guest": 0}, "lowest_empty_orbital": {"eV": 5.05, "percent_on_the_guest": 32}}, "0": {"nearest_atoms_Å": {"O": [2.2, 2.2, 2.2, 2.23, 2.25, 2.93, 2.93, 3.15, 3.17, 3.18], "Al": [2.9, 2.92]}, "guest_off_its_site_Å": 0.56, "largest_move_of_a_host_atom_Å": 0.22, "the_cell's_moment_μB": 0, "highest_filled_orbital": {"eV": 0.66, "percent_on_the_guest": 32}, "lowest_empty_orbital": {"eV": 6.91, "percent_on_the_guest": 1}}}}}, "structure": {"host": {"relaxed_in": "r²SCAN", "relaxed_by": "our DFT code", "cell": {"a": 5.369, "c": 13.111}, "sites": [["La", "6a", 0, 0, 0.25], ["Al", "6b", 0, 0, 0], ["O", "18e", 0.47, 0, 0.25]], "starting_structure": "a measured one from the Crystallography Open Database"}, "defect_in_r²SCAN": {"supercell_vectors_Å": [[-5.369, 3.1, 8.74], [-5.369, -3.1, -8.74], [0.0, -6.199, 8.74]], "the_16_nearest_atoms_from_the_guest_by_charge_Å": {"+2": [["O", -0.95, 1.74, -0.61], ["O", -1.02, -1.7, -0.61], ["O", 1.99, -0.04, -0.6], ["O", 0.31, -1.44, 1.49], ["O", 1.1, 0.99, 1.48], ["O", -1.4, 0.46, 1.49], ["Al", 0.0, 0.0, 2.82], ["O", -2.96, 0.04, -0.68], ["O", 1.45, -2.59, -0.68], ["O", 1.53, 2.55, -0.69], ["Al", -2.72, 1.49, 0.45], ["Al", 0.07, -3.11, 0.45], ["Al", 2.66, 1.61, 0.45], ["O", -1.5, -0.6, -2.96], ["O", 1.29, -1.0, -2.96], ["O", 0.23, 1.62, -2.97]], "0": [["O", -0.79, -0.57, -2.0], ["O", -0.79, -2.08, 0.13], ["O", -0.8, 2.11, -0.12], ["O", -2.27, 0.0, 0.02], ["O", -0.8, 0.6, 2.04], ["O", 0.74, -1.6, 2.29], ["O", 0.75, 1.64, -2.27], ["Al", -2.21, -1.57, -1.1], ["Al", -2.2, 1.59, 1.12], ["O", 1.91, -0.86, -2.29], ["O", 1.91, -2.47, -0.05], ["O", 1.92, 0.89, 2.32], ["O", 1.92, 2.49, 0.07], ["O", 3.22, 0.01, 0.02], ["Al", 0.55, 0.03, -3.25], ["Al", 0.55, -3.07, 1.12]]}}}, "notes": {"on all the methods": ["Charges from +2 to 0 were calculated, in a supercell of 80 atoms whose images lie 10.7 Å apart. There, at one mean-value k-point, away from Γ, VASP relaxed 53 defect structures with PBEsol, and then, with r²SCAN, the best at each charge that the defect held. A relaxation stops, often at its first step in the second functional, once it is predicted to gain under 4 meV more in the first or 8 meV in the second (16 after its first step), and that gain is counted. One that runs out of steps may have up to 50 meV left. The size correction (after Kumagai and Oba) uses a static permittivity of 26 to 29 by axis. Of the structures in PBEsol, 36 began from random distortions, at charges of +2, +1 and 0. Where PBEsol left other forms near the best there, the lowest few were relaxed in r²SCAN too. Last, four in PBEsol began from the best structure of a nearby charge. That stage found no clearly lower state that is counted. Since the first supercell's size can decide between close structures, three more of them, at a charge of 0, were relaxed in r²SCAN in a larger one too. No clearly lower state came of that.", "Much of the conduction-band bottom lies on La, whose 4f levels r²SCAN misplaces, so the defect's levels are less sure than usual. No run was made at a negative charge, since the search stops where PBEsol shows no level of the defect's own for more electrons, so such a state isn't ruled out.", "Only the nearest neighbours are listed, so longer bonds may be left out.", "Every value leaves out spin–orbit coupling, which in r²SCAN hardly changes the host's gap.", "The host was relaxed with its symmetry kept. On a coarser k-mesh that both codes took, VASP's gap with the supercell's PAW files differs from our DFT code's in HSE06 by +0.005 eV (+0.1%), and in DD-RSH-CAM by +0.012 eV (+0.2%).", "DD-RSH-CAM's share of exact exchange comes from the electronic permittivity in r²SCAN, and wasn't made self-consistent. Fitted to the screening in the random-phase approximation on r²SCAN's bands, its inverse range is 1.53 Å⁻¹.", "The search can still miss a lower structure. In 91 settled defects of a random sample, twelve further random starting structures at each charge that they held lowered the least energy at some Fermi level by over 0.1 eV in 11, in r²SCAN's first supercell. The median of those falls was 0.4 eV (17% of the gap), and the largest 1.9 eV. Counting unstable charges too, 27 of 424 states fell by over 0.1 eV. This record's values include no such further random structures.", "To scale any error here, 0.1 eV is 1.9% of this crystal's gap in HSE06. The tests and other runs of ours that the methods' notes cite mostly used earlier builds of the programs."], "on r²SCAN": ["Aligned by the mean electrostatic potential, HSE06's valence-band top lies 0.78 eV below r²SCAN's, and its conduction-band bottom 0.14 eV above r²SCAN's, whose gap is 4.39 eV with the supercell's settings. Unless it is said below, a deep level stays put while those edges move, so its depth changes by that edge's shift.", "With r²SCAN, VASP also relaxed the states that are stable or nearly so in a larger supercell, of 200 atoms whose images lie 14.2 Å apart, and corrected them likewise. That changed their energies by −0.02 eV at +2, +0.04 eV at +1 and +0.10 eV at 0. The results include those changes, while the structures and the relaxation that follows a capture are the first cell's. Any other charge takes the change of the nearest one that was repeated. Counting from the valence-band top, the first cell alone gave (+2/0) at 1.33 eV. A still larger cell might move the formation energy by up to as much again, either way.", "The level (+2/0) takes more than one electron at once (negative U), and there the charge +1 lies 0.20 eV higher.", "At a charge of +2, it has 7 O at 2.07 to 3.04 Å, where La had 12 O at 2.52 to 2.85 Å (of which 5 O are now 3.05 to 3.39 Å away), and lies 0.6 Å off the site. At a charge of 0, it has 5 O at 2.22 to 2.27 Å, where La had 12 O at 2.52 to 2.85 Å (of which 7 O are now 2.89 to 3.22 Å away), and lies 0.5 Å off the site.", "Of that relaxation, 0.40 eV is the correction for the cell's size, mostly for the ions' polarisation beyond it. The motion and its forces are only those within the cell. By the forces that set off that motion, the phonons' mean energy is 58 meV, and so the Huang–Rhys factor is 30. That makes the band 0.75 eV wide at half its height in the cold, and 0.83 eV at 300 K. The two states' parabolas cross 0.56 eV up, which is the classical barrier to capture without light. Any error in HSE06's gap passes into these energies. That isn't among the levels above, since the state at a charge of +1 misses being stable by 0.20 eV where it comes nearest. In that state, with one unpaired electron and 80% of the atoms' spin on one Sb and three O, it has 9 O at 2.13 to 3.00 Å, where La had 12 O at 2.52 to 2.85 Å (of which 3 O are now 3.26 Å away), and lies 0.5 Å off the site. Stiff modes rule the phonons' mean energy, so the Huang–Rhys factor is a lower bound. In our tests of an earlier version of this method in GaN, emission peaks were 0.15 to 0.9 eV too low, or 4 to 26% of its gap.", "O₂ is taken as no richer than at 1000 K and 1 bar, and all else is at 0 K. With the Fermi level less than 0.70 eV above the valence-band top its energy is below zero, so it would form until it had pushed the Fermi level back.", "HSE06 often makes so wide a gap too narrow, by a few tenths of an eV or, in the widest, by over 2 eV, so levels may lie further from one edge or both than is given, and one just inside the true gap may be missed. The edges' error also passes into the formation energies of charged states, and of those with a shallow or localised carrier.", "The chemical potentials rest on energies at 0 K in r²SCAN, by our DFT code, of the elements, the host and any competing phases, each relaxed within its symmetry and searched for lower magnetic states in small cells. Those phases were picked from lists of known and predicted crystals by earlier calculations and learned potentials' estimates, so one may have been missed. Unmeasured cells that seem to be only the host with a little of the guest weren't counted.", "The formation energy depends only on the difference between the two chemical potentials, and other pairs may give the same.", "The potentials depend on a compound of which our lists have no measured structure. If it isn't really so stable, the defect would usually cost less."], "on HSE06": ["Our DFT code then relaxed the perfect cell and three of the defect's structures in HSE06, on the same lattice. The perfect cell's atoms moved by up to 0.03 Å, which gained 0.03 eV, and the defect's structures were given the same moves beforehand. The valence-band top and the gap of 5.48 eV are HSE06's by our DFT code for the crystal's own cell, whose atoms were relaxed likewise, but on a k-mesh and with its symmetry kept. That widened the gap by 0.16 eV.", "At each structure's end our DFT code searched for a lower electronic state, with the net spin free. The atoms were held in that search, so it can miss a state that is lower only once they have moved. For the states that count it found none more than 0.03 eV lower.", "With r²SCAN, VASP also relaxed the states that are stable or nearly so in a larger supercell, of 200 atoms whose images lie 14.2 Å apart, and corrected them likewise. That changed their energies by −0.02 eV at +2, +0.04 eV at +1 and +0.10 eV at 0. HSE06 wasn't run in that cell, and its energies at those charges are given the same changes. Any other charge takes the change of the nearest one that was repeated.", "As the Fermi level rises through the gap, the defect's charge goes from +2 to 0. (+2/0) lies 1.47 eV above the valence-band top and 4.01 eV below the conduction-band bottom. It takes more than one electron at once (negative U), and there the charge +1 lies 0.36 eV higher. No negative state was found to be stable in the gap.", "Counting from the valence-band top, the study from r²SCAN's energies, in HSE06's gap of 5.32 eV on r²SCAN's structure, has (+2/0) at 1.39 eV.", "At a charge of +2, it has 8 O at 2.04 to 3.07 Å, where La had 12 O at 2.49 to 2.87 Å (of which 4 O are now 3.07 to 3.42 Å away), and lies 0.6 Å off the site. At a charge of 0, it has 5 O at 2.20 to 2.27 Å, where La had 12 O at 2.49 to 2.87 Å (of which 7 O are now 2.90 to 3.22 Å away), and lies 0.5 Å off the site.", "The defect's own relaxation in HSE06 gained 0.04 eV at +2, 0.02 eV at +1 and 0.01 eV at 0.", "The following capture's numbers are only for information, and aren't settled, since one of its two states isn't counted as stable. At a charge of +2 the defect can capture an electron from the conduction-band bottom, which frees 3.65 eV. The atoms then move, by 3.0 amu^½ Å in mass-weighted distance, and give 2.02 eV to phonons, so the emission peaks at 1.63 eV. Of that relaxation, 0.40 eV is the correction for the cell's size, mostly for the ions' polarisation beyond it. The motion and its forces are only those within the cell. By the forces that set off that motion, the phonons' mean energy is 62 meV, and so the Huang–Rhys factor is 33. That makes the band 0.83 eV wide at half its height in the cold, and 0.91 eV at 300 K. The two states' parabolas cross 0.33 eV up, which is the classical barrier to capture without light. Any error in HSE06's gap passes into these energies. This capture is at the level (+2/+1), 1.83 eV above the valence-band top and 3.65 eV below the conduction-band bottom. That isn't among the levels above, since the state at a charge of +1 misses being stable by 0.36 eV where it comes nearest. In that state, with one unpaired electron and 80% of the atoms' spin on one Sb and three O, it has 9 O at 2.12 to 3.01 Å, where La had 12 O at 2.49 to 2.87 Å (of which 3 O are now 3.28 Å away), and lies 0.5 Å off the site.", "HSE06 often makes so wide a gap too narrow, by a few tenths of an eV or, in the widest, by over 2 eV, so levels may lie further from one edge or both than is given, and one just inside the true gap may be missed."], "on DD-RSH-CAM": ["Our DFT code then relaxed the perfect cell and three of the defect's structures in DD-RSH-CAM, on the same lattice. The perfect cell's atoms moved by up to 0.02 Å, which gained 0.02 eV, and the defect's structures were given the same moves beforehand. The valence-band top and the gap of 6.42 eV are DD-RSH-CAM's by our DFT code for the crystal's own cell, whose atoms were relaxed likewise, but on a k-mesh and with its symmetry kept. That widened the gap by 0.10 eV. DD-RSH-CAM's share of exact exchange falls from 100% at short range to 23% at long range, which is the inverse of the crystal's electronic permittivity, and is half way between at 0.3 Å.", "At each structure's end our DFT code searched for a lower electronic state, with the net spin free. The atoms were held in that search, so it can miss a state that is lower only once they have moved. For the states that count it found none more than 0.03 eV lower.", "With r²SCAN, VASP also relaxed the states that are stable or nearly so in a larger supercell, of 200 atoms whose images lie 14.2 Å apart, and corrected them likewise. That changed their energies by −0.02 eV at +2, +0.04 eV at +1 and +0.10 eV at 0. DD-RSH-CAM wasn't run in that cell, and its energies at those charges are given the same changes. Any other charge takes the change of the nearest one that was repeated.", "As the Fermi level rises through the gap, the defect's charge goes from +2 to 0. (+2/0) lies 2.21 eV above the valence-band top and 4.21 eV below the conduction-band bottom. It takes more than one electron at once (negative U), and there the charge +1 lies 0.42 eV higher. No negative state was found to be stable in the gap.", "Counting from the valence-band top, the study from r²SCAN's energies, in HSE06's gap of 5.3 eV, has (+2/0) at 1.39 eV. That puts (+2/0) 3.93 eV below HSE06's conduction-band bottom.", "At a charge of +2, it has 6 O at 2.02 to 2.06 Å, where La had 12 O at 2.51 to 2.86 Å (of which 6 O are now 3.07 to 3.44 Å away), and lies 0.7 Å off the site. At a charge of 0, it has 5 O at 2.20 to 2.25 Å, where La had 12 O at 2.51 to 2.86 Å (of which 7 O are now 2.93 to 3.28 Å away), and lies 0.6 Å off the site.", "The defect's own relaxation in DD-RSH-CAM gained 0.09 eV at +2, 0.04 eV at +1 and 0.04 eV at 0.", "The following capture's numbers are only for information, and aren't settled, since one of its two states isn't counted as stable. At a charge of +2 the defect can capture an electron from the conduction-band bottom, which frees 3.79 eV. The atoms then move, by 3.1 amu^½ Å in mass-weighted distance, and give 2.23 eV to phonons, so the emission peaks at 1.56 eV. Of that relaxation, 0.41 eV is the correction for the cell's size, mostly for the ions' polarisation beyond it. The motion and its forces are only those within the cell. By the forces that set off that motion, the phonons' mean energy is 62 meV, and so the Huang–Rhys factor is 36. That makes the band 0.87 eV wide at half its height in the cold, and 0.96 eV at 300 K. The two states' parabolas cross 0.27 eV up, which is the classical barrier to capture without light. Any error in DD-RSH-CAM's gap passes into these energies. This capture is at the level (+2/+1), 2.63 eV above the valence-band top and 3.79 eV below the conduction-band bottom. That isn't among the levels above, since the state at a charge of +1 misses being stable by 0.42 eV where it comes nearest. In that state, with one unpaired electron and 84% of the atoms' spin on one Sb and three O, it has 9 O at 2.09 to 3.03 Å, where La had 12 O at 2.51 to 2.86 Å (of which 3 O are now 3.31 Å away), and lies 0.6 Å off the site.", "In our tests on oxides of Zn, Cd or main-group metals, DD-RSH-CAM's gap was usually wider than the measured one, in nine of them by 0.7 eV on average. So this gap may be too wide, and levels may lie nearer one edge or both than is given."]}, "run_times": ["HSE06 single point, with a search for lower states, in our DFT code, 2 runs (80 atoms): 240 to 444 s each on 8 vCPUs (AMD EPYC).", "HSE06 relaxation, with a search for lower states, in our DFT code, 4 runs (80 atoms): 300 to 708 s each on 8 vCPUs (AMD EPYC, Intel Xeon).", "HSE06 band edges of the host in our DFT code (10 atoms): 9 s on 16 vCPUs (AMD EPYC).", "HSE06 relaxation of the host's own cell in our DFT code (10 atoms): 35 s on 8 vCPUs (Intel Xeon).", "HSE06 band edges of the host in our DFT code (10 atoms): 36 s on 8 vCPUs (Intel Xeon).", "DD-RSH-CAM single point, with a search for lower states, in our DFT code, 2 runs (80 atoms): 349 to 605 s each on 8 vCPUs (AMD EPYC, Intel Xeon).", "DD-RSH-CAM relaxation, with a search for lower states, in our DFT code, 4 runs (80 atoms): 354 to 3,336 s each on 8 vCPUs (AMD EPYC, Intel Xeon).", "DD-RSH-CAM band edges of the host in our DFT code (10 atoms): 19 s on 16 vCPUs (AMD EPYC).", "DD-RSH-CAM relaxation of the host's own cell in our DFT code (10 atoms): 54 s on 8 vCPUs (Intel Xeon).", "DD-RSH-CAM band edges of the host in our DFT code (10 atoms): 38 s on 8 vCPUs (AMD EPYC).", "HSE06 single point of a reference in our DFT code, 2 runs (2 to 4 atoms): 36 to 67 s each on 8 vCPUs (AMD EPYC).", "r²SCAN single point, with a search for lower states, in our DFT code, 3 runs (80 atoms): 42 to 72 s each on 8 vCPUs (AMD EPYC, Intel Xeon).", "r²SCAN single point of a reference in our DFT code, 2 runs (2 to 4 atoms): 5 s each on 8 vCPUs (AMD EPYC).", "G₀W₀ of the host in our DFT code (10 atoms): 23 s on 16 vCPUs (Intel Xeon).", "G₀W₀ of a doped supercell in our DFT code, 2 runs (80 atoms): 83 to 268 s each on 16 vCPUs (AMD EPYC, Intel Xeon)."]}